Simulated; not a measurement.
{"formula": "Cs3TlMn2I8", "space_group": "P-3m1", "property": "Bader charges", "method": {"name": "r²SCAN+U+rVV10 (U = 1.7 eV on Mn), with Bader's analysis of the density", "program": "our DFT code", "known_error": "In our tests on over 100 crystals, our DFT code's and VASP's mean charges of an element differed by 0.01 e in the median, and by about 0.3 e at most, in perchlorates, where our DFT code's match a calculation with all the electrons."}, "notes": ["A Bader charge is not an oxidation state: in a salt it's usually smaller, and in an alloy it also counts how the atoms share the space.", "Our own script averages the atoms' charges, and gives any maximum of the density on a bond between two like atoms of a non-metal or metalloid to those atoms.", "The values leave out spin–orbit coupling.", "The remaining notes are on the crystal's structure and ground state.", "In our tests on five chlorides and bromides, the gap in r²SCAN with a U was up to 1.5 eV too narrow.", "With spin–orbit coupling a gap in r²SCAN+U+rVV10 is usually too narrow, so it needn't be nearer the real one than the gap without.", "r²SCAN+U+rVV10 can choose the wrong magnetic order, or give one to a crystal that really has none."], "structure": {"cell": {"a": 8.48, "c": 10.808}, "sites": [["Cs", "1a", 0, 0, 0], ["Cs", "2d", "1/3", "2/3", 0.4], ["Tl", "1b", 0, 0, 0.5], ["Mn", "2d", "1/3", "2/3", 0.8158], ["I", "2d", "1/3", "2/3", 0.0599], ["I", "6i", 0.1674, 0.8326, 0.7049]], "relaxed_in": "r²SCAN+U+rVV10 (U = 1.7 eV on Mn)", "starting_structure": "a calculated one from the Alexandria database"}, "values": {"mean_charges_e": {"Cs": 0.86, "Tl": 0.57, "Mn": 1.16, "I": -0.68}, "mean_basin_volumes_Å3": {"Cs": 44.9, "Tl": 30.7, "Mn": 16.3, "I": 58.3}}, "ground_state": {"method": "r²SCAN+U+rVV10", "program": "our DFT code", "energy_above_hull_meV_per_atom": 65, "magnetic_order": "antiferromagnetic"}, "run_times": {"this_property": ["Our DFT code, r²SCAN+U+rVV10 single point with Bader charges (14 atoms, 72 k-points, spin-polarised): 86 s on 16 vCPUs (Intel Xeon)."]}}